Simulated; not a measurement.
{"formula": "C13H16N2O2S", "space_group": "P-1", "property": "relaxed structure and formation energy", "method": {"name": "r²SCAN+rVV10", "program": "dft", "known_error": "On molecular and organic crystals with hydrogen in our tests, none with a Hubbard U, it put 14 formation energies 0.1 eV per atom below their measured enthalpies, and made volumes 5% too small, on average. Its competing phases and elements may have used any of our builds. Put on one zero, their energies agreed within 0.13 meV per atom in nine of ten, but about one magnetic run in fifty ended in another state."}, "notes": ["The hull is built from a list of measured and predicted phases of these elements, in the same method. Most of those were relaxed by a learned potential and then loosely by DFT, which in a few left the potential's cell as it was.", "The formation energy leaves out zero-point energy, which matters with so much hydrogen, and in our tests those of compounds rich in N–H bonds lay 0.06 to 0.19 eV per atom below their measured enthalpies.", "The cohesive energy is relative to free atoms, and not to free molecules.", "An organic compound can lie far above the hull and still keep, since its bonds change only over high barriers.", "The groups are judged by their atoms' distances, and leave out bonds to metals.", "A label such as C1 counts that element's sites, in the structure's order.", "The formation energy is relative to graphite, H₂ molecules, O₂ molecules, N₂ molecules and orthorhombic S₈.", "Our list of phases has no other structure of this formula, so none was compared.", "In a crystal of molecules, the gap in r²SCAN+rVV10 was typically 35 to 45% narrower than by G₀W₀ in our tests."], "values": {"formation_energy_eV_per_atom": -0.2, "energy_above_hull_meV_per_atom": 148, "cohesive_energy_eV_per_atom": 4.79, "band_gap_eV": 2.48, "gap_is_direct": false, "least_direct_gap_eV": 2.51, "density_g_per_cm3": 1.42, "volume_Å3_per_atom": 9.08, "magnetic_order": "none", "covalent_groups_of_non_metals_per_formula_unit": {"C13H16N2O2S": 1}, "dimensions_of_bonding": 0, "is_polar": false, "nearest_neighbours_Å": {"H–N": 1.02, "C–H": 1.08, "C–O": 1.23, "C–N": 1.35, "C–C": 1.38, "C–S": 1.67}, "neighbours": {"C1 and C5": "3 H at 1.09 to 1.10 Å and 1 C at 1.50 to 1.52 Å", "C2": "1 O at 1.23 Å and 2 C at 1.47 and 1.50 Å", "C3": "3 C (2 at 1.40 and 1 at 1.47 Å)", "C4, C7, C8 and C12": "1 H at 1.08 to 1.09 Å and 2 C at 1.38 to 1.41 Å (C–C–C 119 to 122°)", "C6 and C9": "2 H at 1.09 to 1.10 Å (105 to 106° apart) and 2 C at 1.50 to 1.52 Å (C–C–C 110 to 115°)", "C10": "1 O at 1.23 Å, 1 N at 1.39 Å and 1 C at 1.50 Å", "C11": "2 N at 1.35 and 1.38 Å (113° apart) and 1 S at 1.67 Å", "C13": "1 N at 1.39 Å and 2 C at 1.40 and 1.41 Å", "H1, H2, H3, H4, H5, H6, H7, H9, H10, H11, H12, H13, H14 and H15": "1 C at 1.08 to 1.10 Å", "H8": "1 N at 1.02 Å, facing 1 O at 1.88 Å (N–H···O 163°)", "H16": "1 N at 1.03 Å, facing 1 O at 1.69 Å (N–H···O 144°)", "O1 and O2": "1 C at 1.23 Å", "N1 and N2": "1 H at 1.02 to 1.03 Å and 2 C at 1.35 to 1.39 Å (C–N–C 129 to 132°)", "S": "1 C at 1.67 Å"}, "lowest_mixture_of_other_formulas": [{"formula": "C", "share_of_atoms": 0.353}, {"formula": "(NH4)2S", "space_group": "Fm-3m", "share_of_atoms": 0.324, "formation_energy_eV_per_atom": -0.377, "structure_is_from": "OQMD"}, {"formula": "H2O", "space_group": "R-3", "share_of_atoms": 0.176, "formation_energy_eV_per_atom": -1.067, "structure_is_from": "the Materials Project"}, {"formula": "CH4", "space_group": "I-43m", "share_of_atoms": 0.147, "formation_energy_eV_per_atom": -0.258, "structure_is_from": "the Materials Project"}], "energy_above_that_mixture_meV_per_atom": 148}, "structure": {"cell": {"a": 7.401, "b": 9.565, "c": 10.323, "alpha": 64.96, "beta": 77.52, "gamma": 69.23}, "sites": [["C", "2i", 0.0631, 0.1573, 0.3618], ["C", "2i", 0.0726, 0.3266, 0.2784], ["C", "2i", 0.1832, 0.3659, 0.1373], ["C", "2i", 0.1904, 0.5249, 0.0591], ["C", "2i", 0.1908, -0.0005, 0.8702], ["C", "2i", 0.2218, 0.2364, 0.6485], ["C", "2i", 0.2791, 0.2501, 0.0771], ["C", "2i", 0.2916, 0.5643, 0.9267], ["C", "2i", 0.3001, 0.0542, 0.7236], ["C", "2i", 0.3326, 0.3073, 0.5103], ["C", "2i", 0.3736, 0.5751, 0.3423], ["C", "2i", 0.3831, 0.2879, 0.9444], ["C", "2i", 0.3916, 0.4464, 0.8683], ["H", "2i", 0.0139, 0.113, 0.2979], ["H", "2i", 0.0351, 0.8457, 0.5426], ["H", "2i", 0.0378, 0.0232, 0.8599], ["H", "2i", 0.0708, 0.2701, 0.6248], ["H", "2i", 0.1154, 0.6159, 0.1045], ["H", "2i", 0.2078, 0.0759, 0.3929], ["H", "2i", 0.1961, 0.0657, 0.9328], ["H", "2i", 0.2002, 0.5279, 0.5285], ["H", "2i", 0.2155, 0.297, 0.7192], ["H", "2i", 0.2515, 0.8715, 0.9338], ["H", "2i", 0.2734, 0.1268, 0.1342], ["H", "2i", 0.2893, -0.0063, 0.6576], ["H", "2i", 0.2992, 0.6868, 0.8664], ["H", "2i", 0.4548, 0.0219, 0.7347], ["H", "2i", 0.4588, 0.1965, 0.9003], ["H", "2i", 0.4776, 0.6244, 0.6927], ["O", "2i", 0.0097, 0.5676, 0.6725], ["O", "2i", 0.4402, 0.2279, 0.4409], ["N", "2i", 0.2994, 0.4722, 0.4658], ["N", "2i", 0.4925, 0.502, 0.736], ["S", "2i", 0.2926, 0.7729, 0.3084]], "relaxed_in": "r²SCAN+rVV10", "before_relaxation": {"source": "a measured one from the Crystallography Open Database", "space_group": "P-1", "cell": {"a": 7.511, "b": 9.758, "c": 10.504, "alpha": 65.28, "beta": 76.25, "gamma": 68.59}, "sites": [["C", "2i", 0.0616, 0.1575, 0.3593], ["C", "2i", 0.0713, 0.3233, 0.2791], ["C", "2i", 0.1834, 0.3625, 0.1386], ["C", "2i", 0.1892, 0.5182, 0.0641], ["C", "2i", 0.1934, 0.0078, 0.8596], ["C", "2i", 0.2264, 0.2432, 0.6447], ["C", "2i", 0.2816, 0.2502, 0.077], ["C", "2i", 0.2915, 0.5579, 0.9329], ["C", "2i", 0.3035, 0.0647, 0.7154], ["C", "2i", 0.3368, 0.312, 0.5066], ["C", "2i", 0.375, 0.575, 0.3395], ["C", "2i", 0.386, 0.2885, 0.9452], ["C", "2i", 0.3923, 0.4437, 0.8726], ["H", "2i", 0.0155, 0.1241, 0.3005], ["H", "2i", 0.027, 0.8463, 0.5549], ["H", "2i", 0.0587, 0.0302, 0.8482], ["H", "2i", 0.0909, 0.2712, 0.6285], ["H", "2i", 0.1225, 0.5967, 0.1039], ["H", "2i", 0.1898, 0.0864, 0.3848], ["H", "2i", 0.2003, 0.063, 0.9169], ["H", "2i", 0.223, 0.5166, 0.5163], ["H", "2i", 0.2281, 0.2925, 0.7096], ["H", "2i", 0.2504, 0.8936, 0.9066], ["H", "2i", 0.2773, 0.1445, 0.1264], ["H", "2i", 0.2907, 0.0134, 0.6556], ["H", "2i", 0.2936, 0.6641, 0.8829], ["H", "2i", 0.4416, 0.0343, 0.7261], ["H", "2i", 0.4522, 0.21, 0.9051], ["H", "2i", 0.478, 0.5982, 0.705], ["O", "2i", 0.0115, 0.5738, 0.671], ["O", "2i", 0.4446, 0.2335, 0.4376], ["N", "2i", 0.302, 0.4738, 0.4631], ["N", "2i", 0.4924, 0.5004, 0.7398], ["S", "2i", 0.2922, 0.7679, 0.3082]]}}, "measured": ["Measured at 100 K: a = 7.511 Å, b = 9.758 Å, c = 10.504 Å, α = 65.28°, β = 76.25° and γ = 68.59° (Saeed et al., Acta Crystallographica E, 2008; COD 2219130). The relaxed volume is 4.7% smaller. In the measured cell, the relaxed fractional coordinates put every atom but H within 0.11 Å of its measured place, and every H within 0.28 Å. A measured place of H is often rough, above all where it was found with X-rays, which hardly see H and put it too near the atom that it is bonded to."], "notes_on_the_results": {"notes": ["DFT reaches this structure both by itself and after a learned potential has taken the relaxation's first steps. No distortion of lower symmetry was looked for, except any that an order of spins or orbitals brings, so the crystal may be unstable against one.", "The strongest bonds, judged by their lengths, form separate C₁₃H₁₆O₂N₂S groups, and the shortest contact between those is H–O at 1.88 Å. Between atoms other than H it is O–N at 2.87 Å.", "No moments survive from a start with parallel spins.", "The band gap is indirect, from the zone-boundary point k = (0, 0.5, 0) to the zone-boundary point k = (0, 0.5, 0.5). The least direct gap lies at a point near k = (0.05, 0.5, 0.3). Here k is in the reciprocal axes of the conventional cell."]}, "run_times": {"relaxation_and_ground_state": ["The learned potential PET-MAD, first guess at the structure, which DFT may not use (68 atoms): 66 s on 4 vCPUs (AMD EPYC).", "r²SCAN+rVV10 single point, 2 runs (68 atoms, 18 k-points, spin-polarised): 9 to 18 s each on 16 vCPUs (AMD EPYC).", "r²SCAN+rVV10 relaxation, 5 runs (68 atoms): from 13 s (18 k-points, 2 steps) to 32 s (12 k-points, 9 steps) on 16 vCPUs, summing to 1.8 min.", "r²SCAN+rVV10 single point with band energies, 3 runs (68 atoms, 18 k-points): from 18 s (bands at 93 k-points) to 39 s (bands at 30 k-points) on 16 vCPUs, summing to 81 s.", "Together these used 62 vCPU-minutes."]}}